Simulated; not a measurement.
{"formula": "Ni5As", "space_group": "Cmmm", "property": "plasma frequency and Fermi velocity", "method": {"name": "r²SCAN", "program": "The DFT code and BoltzTraP2 26.3.1", "known_error": "In our tests on 28 metals, its plasma frequencies missed the measured ones by 13% in the median and were mostly too high, most of all in the magnets Fe and FeSn, at 1.7 and 2.6 times the measured."}, "notes": ["BoltzTraP2 interpolated the bands from 3406 irreducible k-points. The sums over the Fermi surface are at 300 K, without spin–orbit coupling. The plasma frequency is Drude's, unscreened. All electrons are taken to have one mean free path λ, which isn't calculated. Correlations that make electrons heavier are left out.", "These are the figures of the magnetic order that is given, and can change much with that order."], "caution": "The crystal's structure or ground state is in some doubt; see the notes after the results.", "structure": {"cell": {"a": 3.552, "b": 10.494, "c": 3.536}, "sites": [["Ni", "2a", 0, 0, 0], ["Ni", "4i", 0, 0.3312, 0], ["Ni", "4j", 0, 0.1659, 0.5], ["As", "2c", 0.5, 0, 0.5]], "relaxed_in": "r²SCAN", "starting_structure": "a calculated one from the Alexandria database"}, "values": {"plasma_frequency_eV": 4.11, "rms_fermi_velocity_1e5_m_per_s": 2.57, "resistivity_times_mean_free_path_1e-16_ohm_m2": 9.7, "lowest_plasma_frequency_eV": 3.74, "highest_plasma_frequency_eV": 4.61, "resistivity_times_mean_free_path_along_best_axis_1e-16_ohm_m2": 7.74, "resistivity_times_mean_free_path_along_worst_axis_1e-16_ohm_m2": 13.8, "spin_polarisation_of_current_percent": 52}, "ground_state": {"method": "r²SCAN", "program": "dft", "energy_above_hull_meV_per_atom": 61, "magnetic_order": "ferromagnetic"}, "notes_on_the_results": {"notes": ["The plasma frequency is 4.61 eV along c, 3.94 along a and 3.74 along b, with a root mean square of 4.11.", "The resistivity times λ is 7.74 × 10⁻¹⁶ Ω m² along c, 9.29 along a and 13.8 along b, with a harmonic mean of 9.70.", "The mean plasma frequency is 3.58 eV for the majority spin and 2.02 eV for the minority spin, which add in squares. In these sums the two spins have 0.25 and 0.83 states per eV and atom, with root-mean-square velocities of 4.67 and 1.44 × 10⁵ m/s. With one relaxation time, the current's spin polarisation is 52%, in favour of the majority spin.", "The remaining notes are on the crystal's structure and ground state.", "DFT often gives a metal weak moments that the real one lacks, so this one's may not be real."]}, "run_times": {"this_property": ["r²SCAN single point with band energies, 12 runs (6 atoms, 1,344 k-points, spin-polarised): from 10 s (bands at 216 k-points) to 27 s (bands at 682 k-points) on 16 vCPUs (Intel Xeon), summing to 4.0 min.", "BoltzTraP2, band interpolation and Boltzmann transport, 3 runs (6 atoms, 12 bands): from 11 s (216 irreducible k-points) to 28 s (1,260 irreducible k-points) on 4 vCPUs (Intel Xeon), summing to 52 s.", "BoltzTraP2, band interpolation and Boltzmann transport (6 atoms, 12 bands, 3,406 irreducible k-points): 47 s on 32 vCPUs (Intel Xeon).", "Together these used 92 vCPU-minutes."]}}